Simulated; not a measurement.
{"formula": "C5H8LiNO4", "space_group": "P1", "property": "Seebeck coefficient against doping and temperature", "of": {"carriers": "electrons"}, "method": {"name": "Boltzmann equation at a constant relaxation time, on HSE06's bands with spin–orbit coupling, as our own script fitted them to its levels and r²SCAN's", "program": "The DFT code and BoltzTraP2 26.3.1", "known_error": "In our only tests with gaps over 1 eV in r²SCAN, on three oxides and TiCoSb, whose gaps reach 2.2 eV, it fell short of all 14 measured coefficients, typically by a third."}, "notes": ["BoltzTraP2 interpolated the bands from 179 k-points that symmetry leaves distinct, and misses further points near the edges by about 1 meV.", "Each mass is that of one parabolic band with as many electrons and the same conductivity or Seebeck coefficient.", "The values without an axis are for grains of all orientations side by side. In so low a symmetry the axes are the conductivity's principal ones, which are found anew at each doping and temperature.", "While one sign of carrier conducts, the coefficient depends on how the relaxation time changes with energy, and not on its length. The second set of values has scattering in proportion to the density of states, which in doped crystals missed measurements by more, nearly always falling short, and sometimes had the wrong sign.", "The highest power factor is sought among the dopings of 10¹⁷ to 10²¹ per cm³ that give the coefficient the carriers' own sign, and leave the Fermi level within 0.5 eV of the gap.", "Doping only moves the Fermi level in the static crystal's bands, which is crude at 10²¹ per cm³. Phonon drag and polarons are left out, and whether the crystal can be so doped or so heated isn't calculated.", "The remaining notes are on the crystal's structure and ground state.", "The gap in r²SCAN+rVV10 is typically 20 to 30% too narrow, by our tests."], "caution": "Some of these results are doubtful; see the notes after them.", "values": {"net_doping_per_cm3": [1e+18, 1e+19, 1e+20, 1e+21], "seebeck_coefficient_microvolt_per_K": {"300 K": [-691, -493, -296, -106], "600 K": [-750, -552, -353, -156], "900 K": [-783, -585, -387, -188]}, "seebeck_coefficient_with_scattering_by_density_of_states_microvolt_per_K": {"300 K": [-647, -449, -254, -79], "600 K": [-720, -522, -324, -128], "900 K": [-758, -559, -361, -163]}, "seebeck_coefficient_by_axis_microvolt_per_K": {"best conducting": {"300 K": [-696, -498, -301, -118], "600 K": [-754, -555, -357, -156], "900 K": [-779, -580, -382, -180]}, "second": {"300 K": [-684, -486, -288, -87], "600 K": [-738, -539, -341, -144], "900 K": [-778, -580, -381, -185]}, "third": {"300 K": [-691, -493, -295, -102], "600 K": [-770, -572, -375, -186], "900 K": [-820, -621, -424, -230]}}, "conductivity_over_relaxation_time_1e18_per_ohm_m_s": {"300 K": [0.0048, 0.048, 0.47, 3.8], "600 K": [0.0031, 0.031, 0.31, 2.6], "900 K": [0.0022, 0.022, 0.22, 1.9]}, "conductivity_over_relaxation_time_by_axis_1e18_per_ohm_m_s": {"best conducting": {"300 K": [0.0079, 0.079, 0.77, 6.7], "600 K": [0.0054, 0.054, 0.53, 4.7], "900 K": [0.0037, 0.037, 0.37, 3.3]}, "second": {"300 K": [0.0052, 0.052, 0.5, 3.8], "600 K": [0.0031, 0.031, 0.3, 2.4], "900 K": [0.002, 0.02, 0.2, 1.7]}, "third": {"300 K": [0.0014, 0.014, 0.14, 1.1], "600 K": [0.00097, 0.0097, 0.096, 0.85], "900 K": [0.00078, 0.0078, 0.077, 0.72]}}, "fermi_level_above_the_conduction_band_bottom_eV": {"300 K": [-0.15, -0.09, -0.03, 0.05], "600 K": [-0.36, -0.24, -0.12, 0.01], "900 K": [-0.59, -0.41, -0.23, -0.04]}, "conductivity_mass_in_electron_masses": {"300 K": [5.8, 5.9, 6.0, 7.3], "600 K": [9.0, 9.0, 9.1, 11], "900 K": [13, 13, 13, 15]}, "seebeck_mass_in_electron_masses": {"300 K": [4.6, 4.6, 4.6, 3.9], "600 K": [3.7, 3.6, 3.6, 3.2], "900 K": [3.1, 3.1, 3.1, 2.9]}, "highest_power_factor_over_relaxation_time_1e10_W_per_m_K2_s": {"300 K": 5.7, "600 K": 6.8, "900 K": 6.8}, "doping_at_that_power_factor_per_cm3": {"300 K": 4e+20, "600 K": 7e+20, "900 K": 9e+20}, "seebeck_coefficient_at_that_power_factor_microvolt_per_K": {"300 K": -180, "600 K": -192, "900 K": -198}, "gap_of_these_bands_eV": 6.84}, "structure": {"cell": {"a": 5.277, "b": 7.796, "c": 7.805, "alpha": 90.2, "beta": 106.76, "gamma": 95.83}, "sites": [["Li", "1a", 0.0015, 0.0018, -0.0043], ["Li", "1a", 0.2017, 0.5228, 0.4425], ["C", "1a", 0.1138, 0.8773, 0.3643], ["C", "1a", 0.181, 0.3556, 0.0857], ["C", "1a", 0.3327, 0.6692, 0.9114], ["C", "1a", 0.4161, 0.8572, 0.8875], ["C", "1a", 0.4639, 0.394, 0.0715], ["C", "1a", 0.5355, 0.587, 0.0595], ["C", "1a", 0.6825, 0.187, 0.5189], ["C", "1a", 0.7002, 0.3813, 0.5472], ["C", "1a", 0.8687, 0.9321, 0.4096], ["C", "1a", 0.9149, 0.1232, 0.4674], ["O", "1a", 0.0219, 0.2504, 0.971], ["O", "1a", 0.1254, 0.4325, 0.2078], ["O", "1a", 0.1667, 0.9427, 0.2313], ["O", "1a", 0.2351, 0.9592, 0.8536], ["O", "1a", 0.2493, 0.7747, 0.4682], ["O", "1a", 0.515, 0.44, 0.5948], ["O", "1a", 0.6535, 0.9041, 0.8979], ["O", "1a", 0.8899, 0.4762, 0.5181], ["N", "1a", 0.5006, 0.2954, 0.9189], ["N", "1a", 0.8088, 0.8225, 0.5521], ["H", "1a", 0.097, 0.1458, 0.5792], ["H", "1a", 0.1384, 0.6584, 0.9365], ["H", "1a", 0.3057, 0.6045, 0.7816], ["H", "1a", 0.3886, 0.1749, 0.8965], ["H", "1a", 0.4538, 0.3588, 0.7994], ["H", "1a", 0.495, 0.1498, 0.4143], ["H", "1a", 0.545, 0.646, 0.1887], ["H", "1a", 0.6015, 0.3501, 0.1925], ["H", "1a", 0.657, 0.1276, 0.6408], ["H", "1a", 0.6105, 0.8208, 0.5472], ["H", "1a", 0.7019, 0.2755, 0.9452], ["H", "1a", 0.734, 0.6094, 0.0418], ["H", "1a", 0.6957, 0.9113, 0.2912], ["H", "1a", 0.8421, 0.694, 0.5361], ["H", "1a", 0.9329, 0.8665, 0.676], ["H", "1a", 0.9511, 0.1958, 0.3558]], "relaxed_in": "r²SCAN+rVV10", "starting_structure": "a measured one from the Crystallography Open Database"}, "ground_state": {"method": "r²SCAN+rVV10", "program": "dft", "energy_above_hull_meV_per_atom": 85, "magnetic_order": "none"}, "notes_on_the_results": {"notes": ["The electrons are so heavy that they may hop rather than move in bands, which the calculation assumes.", "The bands are r²SCAN's, corrected by a fit to HSE06's own levels at 40 k-points. Near the edges the fit misses a point that is left out of it by about 5 meV, on average.", "The bands have a gap of 6.84 eV, against a gap of 5.51 eV in r²SCAN with spin–orbit coupling.", "Within 0.3 eV of their bottom, the conduction bands have minima at the zone-boundary point k = (−0.5, 0.5, 0.5) (one valley), at the zone-boundary point k = (0.5, −0.5, 0) (one valley, 0.17 eV higher) and at a point near k = (0.19, −0.02, 0.33) (2 valleys, 0.30 eV higher). Here k is in the reciprocal axes of the conventional cell. Valleys with a barrier of under 15 meV between them count as one."]}, "run_times": {"this_property": ["r²SCAN single point, 2 runs (38 atoms): 9 s (32 k-points) and 24 s (144 k-points) on 16 vCPUs (AMD EPYC).", "r²SCAN single point with band energies, 3 runs (38 atoms, 32 k-points): from 9 s (bands at 15 k-points) to 24 s (bands at 129 k-points) on 16 vCPUs (AMD EPYC), summing to 56 s.", "r²SCAN+SOC single point with band energies, 4 runs (38 atoms, 32 k-points): from 24 s (bands at 10 k-points) to 74 s (bands at 74 k-points) on 16 vCPUs (AMD EPYC), summing to 3.8 min.", "Gaussian-process model of a hybrid's correction to the bands, 3 runs: 1 to 2 s each on 4 vCPUs (Intel Xeon), summing to 5 s.", "HSE06+SOC single point with band energies, 2 runs (38 atoms, 18 k-points, light settings): 3.5 min (bands at 12 k-points) and 5.0 min (bands at 18 k-points) on 16 vCPUs (AMD EPYC).", "BoltzTraP2, band interpolation and Boltzmann transport (38 atoms, 32 bands, 179 irreducible k-points): 7 s on 4 vCPUs (Intel Xeon).", "BoltzTraP2, band interpolation and search for valleys (38 atoms, 32 bands, 179 irreducible k-points): 2 s on 4 vCPUs (Intel Xeon).", "Together these used 3.7 vCPU-hours."]}}